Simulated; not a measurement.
{"formula": "V5W5Si6", "space_group": "Cm", "property": "relaxed structure and formation energy", "method": {"name": "r²SCAN", "program": "our DFT code", "known_error": "On alloys and other crystals with few anions or none in our tests, it missed measured formation enthalpies by 0.05 eV per atom and volumes by 1.5% on average. Its competing phases and elements may have used any of our builds. Put on one zero, their energies agreed within 0.13 meV per atom in nine of ten, but about one magnetic run in fifty ended in another state."}, "notes": ["A learned potential took the relaxation's first steps, and DFT finished it. No distortion of lower symmetry was looked for, except any that an order of spins or orbitals brings, so the crystal may be unstable against one.", "The values with spin–orbit coupling rest on a further run, with no atom moved. All the others leave it out. In our tests on six compounds, our DFT code and VASP differed by 0.01 eV per atom on average in the coupling's effect on the formation energy.", "The hull is built from a list of measured and predicted phases of these elements, in the same method. Most of those were relaxed by a learned potential and then loosely by DFT, which in a few left the potential's cell as it was.", "In our tests the cohesive energies of 22 transition metals missed by 0.4 eV per atom on average, and a compound carries its elements' errors in proportion.", "The states at the Fermi level are averaged over about 0.1 eV.", "A label such as V1 counts that element's sites, in the structure's order.", "The formation energy is relative to bcc V, bcc W and diamond Si.", "The relaxed crystal is itself among the listed phases, one from the Materials Project."], "structure": {"cell": {"a": 13.353, "b": 4.903, "c": 9.426, "beta": 134.8}, "sites": [["V", "2a", 0, 0, 0], ["V", "2a", 0.0515, 0, 0.5499], ["V", "2a", 0.3495, 0, 0.6961], ["V", "2a", 0.4982, 0, 0.143], ["V", "2a", 0.5507, 0, 0.6965], ["W", "2a", 0.1995, 0, 0.995], ["W", "2a", 0.7007, 0, 0.548], ["W", "2a", 0.8497, 0, 0.1449], ["W", "4b", 0.2754, 0.2499, 0.3477], ["Si", "2a", 0.1068, 0, 0.3489], ["Si", "2a", 0.4464, 0, 0.3501], ["Si", "2a", 0.6003, 0, 0.0045], ["Si", "2a", 0.9455, 0, 0.6859], ["Si", "4b", 0.276, 0.2481, 0.8449]], "relaxed_in": "r²SCAN", "before_relaxation": {"source": "a calculated one from the Materials Project", "space_group": "Cm", "cell": {"a": 13.415, "b": 4.959, "c": 9.468, "beta": 134.82}, "sites": [["V", "2a", 0, 0, 0], ["V", "2a", 0.0519, 0, 0.55], ["V", "2a", 0.3486, 0, 0.6947], ["V", "2a", 0.4985, 0, 0.1427], ["V", "2a", 0.5506, 0, 0.6956], ["W", "2a", 0.2006, 0, 0.9963], ["W", "2a", 0.7016, 0, 0.5486], ["W", "2a", 0.8494, 0, 0.1448], ["W", "4b", 0.2756, 0.25, 0.3476], ["Si", "2a", 0.1069, 0, 0.3485], ["Si", "2a", 0.447, 0, 0.3503], ["Si", "2a", 0.5998, 0, 0.0035], ["Si", "2a", 0.9461, 0, 0.686], ["Si", "4b", 0.2762, 0.2479, 0.845]]}}, "values": {"formation_energy_eV_per_atom": -0.406, "energy_above_hull_meV_per_atom": 41, "cohesive_energy_eV_per_atom": 6.11, "band_gap_eV": 0.0, "states_at_fermi_level_per_eV_per_atom": 0.63, "unenhanced_sommerfeld_coefficient_mJ_per_K2_per_mol_of_atoms": 1.49, "density_g_per_cm3": 10.18, "volume_Å3_per_atom": 13.68, "magnetic_order": "none", "formation_energy_with_spin_orbit_eV_per_atom": -0.395, "band_gap_with_spin_orbit_eV": 0.0, "states_at_fermi_level_with_spin_orbit_per_eV_per_atom": 0.63, "dimensions_of_bonding": 3, "is_polar": true, "nearest_neighbours_Å": {"Si–Si": 2.43, "V–Si": 2.44, "W–W": 2.45, "W–Si": 2.46}, "neighbours": {"V1": "6 Si (2 at 2.50, 2 at 2.54 and 2 at 2.78 Å), 5 W at 2.70 to 3.18 Å and 4 V (2 at 2.81 and 2 at 3.18 Å)", "V2 and V4": "6 Si at 2.46 to 2.81 Å, 6 W at 2.71 to 3.17 Å and 3 V (2 at 2.81 to 2.82 and 1 at 3.15 to 3.16 Å)", "V3": "6 Si at 2.44 to 2.80 Å, 5 V (1 at 2.68 and 4 at 3.15 to 3.18 Å) and 4 W (2 at 2.83 and 2 at 2.95 Å)", "V5": "6 Si at 2.48 to 2.79 Å, 3 V (1 at 2.68 and 2 at 2.82 Å) and 6 W at 2.96 to 3.17 Å", "W1 and W3": "6 Si at 2.46 to 2.82 Å, 5 V (1 at 2.70 to 2.71 and 4 at 3.12 to 3.17 Å) and 4 W at 2.83 to 2.97 Å", "W2": "6 Si (1 at 2.47, 3 at 2.53 and 2 at 2.79 Å), 7 V at 2.71 to 3.18 Å and 2 W at 2.95 Å", "W4": "5 W (2 at 2.45, 1 at 2.95 and 2 at 2.97 Å), 4 Si (2 at 2.57, 1 at 2.58 and 1 at 2.60 Å) and 5 V at 2.95 to 2.98 Å", "Si1": "5 V (1 at 2.47, 2 at 2.50 and 2 at 2.81 Å) and 5 W (1 at 2.49, 2 at 2.57 and 2 at 2.79 Å)", "Si2": "6 W at 2.47 to 2.81 Å and 4 V (2 at 2.49 and 2 at 2.79 Å)", "Si3": "5 V (3 at 2.44 to 2.48 and 2 at 2.78 Å) and 5 W (1 at 2.58, 2 at 2.60 and 2 at 2.82 Å)", "Si4": "4 W (1 at 2.46, 1 at 2.53 and 2 at 2.57 Å) and 6 V at 2.49 to 2.80 Å", "Si5": "2 Si at 2.43 and 2.47 Å, 5 V (1 at 2.52, 3 at 2.54 and 1 at 2.57 Å) and 3 W (1 at 2.53 and 2 at 2.56 Å)"}, "lowest_mixture_of_other_formulas": [{"formula": "V3W2Si3", "space_group": "Ibam", "share_of_atoms": 0.75, "formation_energy_eV_per_atom": -0.484, "structure_is_by_analogy": true}, {"formula": "VW4Si3", "space_group": "I4/mcm", "share_of_atoms": 0.25, "formation_energy_eV_per_atom": -0.3, "structure_is_by_analogy": true}], "energy_above_that_mixture_meV_per_atom": 32}, "notes_on_the_results": {"notes": ["The crystal lies 41 meV per atom above another structure of this formula, one from Alexandria in space group Amm2. That structure has a formation energy of −0.447 eV per atom and 13.4 Å³ per atom, and is listed with 16 atoms in its primitive cell. On its own mesh of k-points, that structure's gap is zero in r²SCAN.", "No lower state came from starting with parallel or opposed spins."]}, "run_times": {"relaxation_and_ground_state": ["The learned potential PET-OMat, first guess at the structure, which DFT may not use (16 atoms): 12 s on 4 vCPUs (AMD EPYC).", "Our DFT code, r²SCAN single point, 15 runs (16 atoms): from 27 s (144 k-points, light settings) to 2.5 min (450 k-points) on 4 vCPUs, summing to 19 min.", "Our DFT code, r²SCAN relaxation (16 atoms, 160 k-points, 5 steps): 4 s on one H100 GPU.", "Our DFT code, r²SCAN single point with band energies (16 atoms, 225 k-points, bands at 309 k-points): 2.5 min on 4 vCPUs (Intel Xeon 6975P-C).", "Our DFT code, r²SCAN single point with density of states (16 atoms, 81 k-points, 648-point k-mesh for the density of states): 53 s on 4 vCPUs (Intel Xeon 6975P-C).", "Our DFT code, r²SCAN+SOC single point with density of states (16 atoms, 81 k-points, 648-point k-mesh for the density of states): 81 s on 16 vCPUs (AMD EPYC).", "Together these used 1.9 vCPU-hours and 4 s of an H100."]}}